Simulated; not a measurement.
{"formula": "HgInAlTe2Se2", "space_group": "P1", "property": "band gap", "method": {"name": "HSE06, without phonons or spin–orbit coupling, but for the values that name the coupling", "program": "dft", "known_error": "In our tests on 150 semiconductors to which it gave 1 to 4 eV, HSE06 missed the measured gap by 0.3 eV on average, and was up to about 1 eV too narrow in ionic ones."}, "notes": ["The change that spin–orbit coupling makes to the gap is from HSE06 made self-consistent with it.", "In our tests on 16 gaps under 4 eV, HSE06 with the coupling was 0.2 eV narrower than measured on average, and it can be 1 eV narrower in an ionic crystal."], "values": {"band_gap_eV": 1.66, "gap_type": "direct", "valence_top_at": "Γ", "conduction_bottom_at": "Γ", "least_direct_gap_eV": 1.66, "band_gap_with_spin_orbit_eV": 1.52, "least_direct_gap_with_spin_orbit_eV": 1.52}, "structure": {"cell": {"a": 5.911, "b": 6.021, "c": 7.205, "alpha": 113.62, "beta": 113.62, "gamma": 90.2}, "sites": [["Hg", "1a", 0, 0, 0], ["In", "1a", 0.2659, 0.7479, 0.4959], ["Al", "1a", 0.4945, 0.5206, 0.9917], ["Te", "1a", 0.0979, 0.1599, 0.7194], ["Te", "1a", 0.834, 0.3778, 0.2676], ["Se", "1a", 0.4127, 0.8757, 0.248], ["Se", "1a", 0.6249, 0.5919, 0.742]], "relaxed_in": "r²SCAN+rVV10", "starting_structure": "a calculated one from the Open Quantum Materials Database"}, "ground_state": {"method": "r²SCAN+rVV10", "program": "dft", "energy_above_hull_meV_per_atom": 48, "band_gap_eV": 1.27, "band_gap_with_spin_orbit_eV": 1.15, "magnetic_order": "none"}, "run_times": {"this_property": ["HSE06 single point with band energies (7 atoms, 100 k-points, bands at 4 k-points): 65 s on 16 vCPUs (Intel Xeon).", "HSE06 single point (7 atoms, 3×3×3 k-mesh): 12 s on 16 vCPUs (Intel Xeon).", "HSE06+SOC single point (7 atoms, 3×3×3 k-mesh): 81 s on 16 vCPUs (Intel Xeon).", "Together these used 42 vCPU-minutes."]}}